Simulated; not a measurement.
{"material": "amorphous Nb₀.₇Ta₀.₃O₂.₁₄N₀.₂₄ on 4H-SiC", "family": "amorphous insulators on GaN and silicon carbide", "design": {"channel": "4H-SiC", "host": "Nb", "guest": "Ta", "share": 0.3, "nitrogen": 0.1}, "what": "one cell of amorphous Nb₀.₇Ta₀.₃O₂.₁₄N₀.₂₄", "formula": "Nb21Ta9N8O63", "method": "Quenched from the melt with the learned potential PET-MAD, which also gave the vibrations, and relaxed with its cell in r²SCAN (our DFT code). The gap with vibrations is from one snapshot, so its difference from the gap at rest is noisy. A gap is at Γ. It passes over one filled level for every 20 anions, and up to as many empty ones that are spread over fewer than ten atoms. The optical permittivity is from r²SCAN in VASP.", "check_against_measurements": {"summary": "Barriers for holes were compared with 18 photoemission values from three groups, mostly of simple oxides on GaN. A change of insulator within one group's values was 0.63 eV off, against 1.03 eV for predicting no change, but among the metal oxides alone it was hardly better than predicting no change. Barriers for electrons failed the same check (1.6 eV off, no better than no change), and oxynitrides, the interface's own dipole and the other properties are unchecked.", "properties": {"barrier for holes": {"bar": "missed, with an error in a change of 0.63 eV, where 0.5 was allowed and predicting no change gives 1.03", "least_change_taken_as_resolved": "0.65 eV"}}, "failed": {"barrier for electrons": "an error in a change of 1.63 eV, against a bar of 0.50 and 1.60 for predicting no change"}}, "known_limit": "Against 12 measured cases on GaN and SiC, ten of this method's conduction edges were within about 0.8 eV, as often high as low. MgO's was about 3 eV too low, and that of an oxide of Al and Ti 1.5 eV too high. So a change in the barrier for electrons between insulators was no better than predicting none.", "caveats": ["By our own rule, a cell is partly crystallised if its cations' strongest Bragg peak is over half a perfect crystal's. Glassy ones have 0.15 to 0.4 of it, and some lie between.", "The hybrid's gaps of these glasses can miss those of real films by about 2 eV either way. Silica's is 9.9 eV against a measured 8.9 (Afanas'ev and Stesmans, 2000), and MgO's barriers on GaN are 2.3 eV for holes and 0.1 for electrons, against a measured 1.2 and 2.8 (Supardan and colleagues, 2019)."], "quench_ps": 13.8, "partly_crystallised": false, "gap_ev": {"r2scan": 3.045, "hse06": 3.968, "dielectric_dependent_pbe0": 4.474, "dielectric_dependent_pbe0_with_vibrations": 4.251}, "cations": {"Nb": {"anions_around": 5.429, "median_bond_angstrom": 1.953}, "Ta": {"anions_around": 5.556, "median_bond_angstrom": 1.964}}, "largest_force_left_ev_angstrom": 0.058, "structure_from_learned_potential": {"lattice_angstrom": [[11.805, 0.0, 0.0], [0.0, 11.805, 0.0], [0.0, 0.0, 11.805]], "sites_fractional": [["O", 0.9605, 0.6492, 0.6369], ["O", 0.4383, 0.8012, 0.6039], ["O", 0.2317, 0.6912, 0.5559], ["O", 0.5666, 0.6412, 0.4829], ["Nb", 0.9814, 0.3448, 0.9772], ["Ta", 0.1948, 0.4688, 0.3998], ["N", 0.2308, 0.3775, 0.5306], ["Ta", 0.1907, 0.3455, 0.7006], ["O", 0.6394, 0.216, 0.5274], ["O", 0.2571, 0.4865, 0.7499], ["Nb", 0.1556, 0.8525, 0.1504], ["O", 0.1041, 0.823, 0.6618], ["O", 0.0383, 0.8368, 0.4435], ["O", 0.7054, 0.0106, 0.5546], ["O", 0.4498, 0.7679, 0.3406], ["Nb", 0.2558, 0.8901, 0.8884], ["Nb", 0.3938, 0.0085, 0.0709], ["Nb", 0.4721, 0.3027, 0.9702], ["O", 0.0703, 0.0242, 0.5963], ["Nb", 0.5592, 0.0978, 0.4346], ["O", 0.8588, 0.9328, 0.724], ["O", 0.9389, 0.0463, 0.4212], ["O", 0.7129, 0.094, 0.8245], ["Nb", 0.602, 0.3572, 0.5834], ["O", 0.6545, 0.6552, 0.2742], ["O", 0.0908, 0.7095, 0.1096], ["O", 0.884, 0.417, 0.6525], ["O", 0.9886, 0.1228, 0.7802], ["N", 0.2966, 0.7503, 0.7981], ["N", 0.8555, 0.2989, 0.8613], ["O", 0.4526, 0.1492, 0.0614], ["N", 0.2891, 0.8084, 0.0367], ["O", 0.5051, 0.8838, 0.0795], ["Nb", 0.0693, 0.0944, 0.1263], ["N", 0.9009, 0.3433, 0.1056], ["O", 0.6299, 0.303, 0.9885], ["O", 0.2018, 0.191, 0.1689], ["O", 0.828, 0.462, 0.2786], ["O", 0.199, 0.5051, 0.2051], ["N", 0.4771, 0.5887, 0.7088], ["O", 0.5315, 0.0311, 0.7111], ["Nb", 0.1328, 0.5588, 0.0589], ["Nb", 0.072, 0.7177, 0.5401], ["Nb", 0.7183, 0.5449, 0.3555], ["O", 0.5664, 0.471, 0.3393], ["O", 0.4581, 0.3661, 0.546], ["O", 0.4473, 0.1931, 0.3716], ["Ta", 0.8068, 0.1249, 0.4565], ["O", 0.3862, 0.1503, 0.5861], ["Nb", 0.36, 0.8921, 0.3604], ["Ta", 0.3918, 0.0939, 0.746], ["O", 0.0692, 0.377, 0.3172], ["O", 0.4714, 0.6703, 0.9347], ["O", 0.0057, 0.5163, 0.9759], ["O", 0.2383, 0.8007, 0.272], ["O", 0.0704, 0.267, 0.6116], ["O", 0.292, 0.3411, 0.3259], ["O", 0.2823, 0.9678, 0.7136], ["Ta", 0.3671, 0.5778, 0.8259], ["Nb", 0.4338, 0.7387, 0.0657], ["O", 0.6405, 0.8281, 0.7115], ["O", 0.7141, 0.6207, 0.6811], ["O", 0.2193, 0.9976, 0.0668], ["Nb", 0.8321, 0.5601, 0.6031], ["O", 0.2718, 0.2252, 0.755], ["O", 0.4702, 0.2072, 0.8438], ["O", 0.1019, 0.9281, 0.8636], ["O", 0.6406, 0.3371, 0.7396], ["Nb", 0.0125, 0.9767, 0.734], ["O", 0.4803, 0.9612, 0.4463], ["O", 0.8434, 0.2663, 0.3921], ["O", 0.3733, 0.9905, 0.2384], ["O", 0.7055, 0.4573, 0.5144], ["O", 0.0325, 0.1826, 0.0025], ["O", 0.4341, 0.438, 0.8969], ["Ta", 0.2451, 0.3411, 0.1693], ["O", 0.1439, 0.3763, 0.0444], ["N", 0.687, 0.0868, 0.3482], ["Nb", 0.6942, 0.9727, 0.705], ["O", 0.0189, 0.9421, 0.1064], ["Ta", 0.0989, 0.998, 0.4345], ["O", 0.3836, 0.3531, 0.0989], ["O", 0.4395, 0.6212, 0.1736], ["O", 0.3351, 0.5565, 0.3864], ["O", 0.0665, 0.3542, 0.8031], ["O", 0.8253, 0.6224, 0.4554], ["Nb", 0.7081, 0.2488, 0.8551], ["Nb", 0.4762, 0.6029, 0.3331], ["Ta", 0.9277, 0.328, 0.2677], ["Nb", 0.3181, 0.2381, 0.4664], ["O", 0.9738, 0.1719, 0.2263], ["Nb", 0.5622, 0.6937, 0.6315], ["O", 0.8424, 0.1827, 0.6129], ["O", 0.2005, 0.1387, 0.4366], ["O", 0.2528, 0.5819, 0.9673], ["O", 0.2476, 0.9152, 0.4792], ["O", 0.0867, 0.576, 0.4461], ["Nb", 0.286, 0.8128, 0.6474], ["O", 0.1277, 0.986, 0.2769], ["Ta", 0.9423, 0.2692, 0.7026], ["N", 0.3718, 0.0036, 0.9015]]}, "structure_after_r2scan": {"lattice_angstrom": [[11.748, 0.411, -0.638], [0.411, 11.592, 0.279], [-0.638, 0.279, 11.84]], "sites_fractional": [["O", 0.9422, 0.6733, 0.6029], ["O", 0.4292, 0.7817, 0.6072], ["O", 0.226, 0.6894, 0.5653], ["O", 0.5345, 0.5675, 0.5313], ["Nb", 0.9898, 0.3673, 0.9482], ["Ta", 0.1646, 0.4653, 0.3948], ["N", 0.2169, 0.3773, 0.5332], ["Ta", 0.1967, 0.3491, 0.7034], ["O", 0.6412, 0.2436, 0.479], ["O", 0.2745, 0.4874, 0.7519], ["Nb", 0.1718, 0.8597, 0.1549], ["O", 0.1029, 0.82, 0.6645], ["O", 0.0335, 0.8543, 0.4327], ["O", 0.6722, 0.036, 0.5889], ["O", 0.4596, 0.7457, 0.3802], ["Nb", 0.2727, 0.8751, 0.9051], ["Nb", 0.4081, 0.9893, 0.095], ["Nb", 0.5007, 0.2751, 0.9961], ["O", 0.0555, 0.0206, 0.5877], ["Nb", 0.5641, 0.088, 0.4486], ["O", 0.8641, 0.9254, 0.7294], ["O", 0.9356, 0.0865, 0.3966], ["O", 0.7302, 0.1068, 0.8184], ["Nb", 0.5899, 0.3888, 0.5399], ["O", 0.6048, 0.6535, 0.227], ["O", 0.106, 0.7254, 0.0946], ["O", 0.9164, 0.4295, 0.6232], ["O", 0.9902, 0.1172, 0.7718], ["N", 0.3136, 0.7457, 0.8108], ["N", 0.8603, 0.3141, 0.8305], ["O", 0.4802, 0.1276, 0.0837], ["N", 0.3167, 0.8122, 0.0627], ["O", 0.5256, 0.8694, 0.1137], ["Nb", 0.0789, 0.1047, 0.1189], ["N", 0.907, 0.3822, 0.0691], ["O", 0.6577, 0.2935, 0.9817], ["O", 0.2124, 0.1951, 0.1715], ["O", 0.8096, 0.4891, 0.2425], ["O", 0.1767, 0.4995, 0.1996], ["N", 0.5036, 0.5971, 0.7672], ["O", 0.5357, 0.0063, 0.7583], ["Nb", 0.1349, 0.5719, 0.0461], ["Nb", 0.0658, 0.7255, 0.5282], ["Nb", 0.7039, 0.55, 0.3277], ["O", 0.5548, 0.4684, 0.3482], ["O", 0.4451, 0.3532, 0.5204], ["O", 0.4287, 0.1762, 0.3818], ["Ta", 0.7933, 0.165, 0.4184], ["O", 0.3874, 0.146, 0.6064], ["Nb", 0.3622, 0.8834, 0.3885], ["Ta", 0.3936, 0.0824, 0.7713], ["O", 0.0351, 0.385, 0.3219], ["O", 0.4838, 0.6417, 0.9864], ["O", 0.0114, 0.5413, 0.9454], ["O", 0.2435, 0.795, 0.2919], ["O", 0.0863, 0.2507, 0.6217], ["O", 0.2749, 0.3443, 0.3316], ["O", 0.2834, 0.9664, 0.7231], ["Ta", 0.3755, 0.5645, 0.8539], ["Nb", 0.4708, 0.7111, 0.1148], ["O", 0.652, 0.8121, 0.7113], ["O", 0.7251, 0.5948, 0.6689], ["O", 0.226, 0.0037, 0.0783], ["Nb", 0.8308, 0.5641, 0.5725], ["O", 0.2825, 0.2253, 0.7753], ["O", 0.4849, 0.1954, 0.8659], ["O", 0.1144, 0.9142, 0.8664], ["O", 0.6359, 0.3406, 0.697], ["Nb", 0.0157, 0.9655, 0.7287], ["O", 0.4877, 0.9508, 0.4677], ["O", 0.7896, 0.2753, 0.3008], ["O", 0.3768, 0.9729, 0.2578], ["O", 0.7338, 0.4529, 0.4774], ["O", 0.0394, 0.2026, 0.9902], ["O", 0.4422, 0.4195, 0.9224], ["Ta", 0.2597, 0.3415, 0.1658], ["O", 0.1589, 0.3854, 0.0287], ["N", 0.6813, 0.0636, 0.3605], ["Nb", 0.694, 0.9625, 0.7259], ["O", 0.0279, 0.956, 0.0948], ["Ta", 0.0898, 0.017, 0.429], ["O", 0.4042, 0.3351, 0.1177], ["O", 0.3884, 0.6094, 0.2036], ["O", 0.2993, 0.5567, 0.4054], ["O", 0.0732, 0.3652, 0.7927], ["O", 0.7818, 0.6501, 0.4218], ["Nb", 0.7135, 0.2633, 0.8344], ["Nb", 0.4363, 0.5884, 0.3622], ["Ta", 0.9108, 0.3429, 0.2263], ["Nb", 0.3156, 0.2339, 0.476], ["O", 0.9742, 0.1897, 0.1999], ["Nb", 0.5626, 0.6749, 0.6574], ["O", 0.8508, 0.2069, 0.5733], ["O", 0.1904, 0.1447, 0.4409], ["O", 0.2592, 0.5858, 0.9682], ["O", 0.2489, 0.9186, 0.4899], ["O", 0.066, 0.5899, 0.4342], ["Nb", 0.2815, 0.8112, 0.6568], ["O", 0.1298, 0.9941, 0.2779], ["Ta", 0.951, 0.2663, 0.6868], ["N", 0.3743, 0.0006, 0.9231]]}, "run_times": ["r²SCAN and HSE06 on the channel's crystal in our DFT code (8 atoms): 8 s on 16 vCPUs (Intel Xeon).", "melt, quench and vibrations of the glass with PET-MAD, 6 runs (101 atoms): 1,889 to 2,760 s each on 4 vCPUs (AMD EPYC).", "r²SCAN relaxation of the glass in our DFT code, 6 runs (101 atoms): 226 to 754 s each on 16 vCPUs (Intel Xeon).", "levels of the glass in our DFT code, once with HSE06 and twice with dielectric-dependent PBE0, 6 runs (101 atoms): 436 to 620 s each on 16 vCPUs (Intel Xeon).", "melt and quench of the insulator on the channel with PET-MAD, 10 runs (271 atoms): 538 to 1,910 s each on 16 vCPUs (AMD EPYC, Intel Xeon).", "r²SCAN relaxation of the stack in our DFT code, 10 runs (367 atoms): 286 to 766 s each on 16 vCPUs (Intel Xeon)."]}